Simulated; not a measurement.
{"formula": "Mg(H2PO4)2·4H2O", "space_group": "P-1", "property": "electric field gradients and quadrupole couplings", "method": {"name": "r²SCAN+rVV10", "program": "dft", "known_error": "In our tests on 74 crystals, 83 quadrupole couplings of various elements lay typically 10% from the measured ones, and within 25% four times in five, though small ones can be far off."}, "notes": ["The gradients are for atoms at rest. Vzz is the tensor's principal value of largest size. A coupling is the size of eQVzz/h, for the isotope's tabulated quadrupole moment Q (Stone, IAEA, INDC(NDS)-0833, 2021). A site's number counts its element's sites in the structure's order.", "Our tests had no ²H. Where water or a CH₃, NH₃ or NH₄ group turns, a measured coupling is an average, and can be far smaller.", "The remaining notes are on the crystal's structure and ground state.", "The gap in r²SCAN+rVV10 is typically 20 to 30% too narrow, by our tests."], "caution": "Some of these results are doubtful; see the notes after them.", "values": {"sites": {"Mg": {"Vzz_1e21_V_per_m2": 0.53, "asymmetry": 0.24, "Vzz_axis": "towards a neighbouring O", "isotope": "25Mg", "quadrupole_coupling_size_MHz": 2.55, "highest_NQR_line_MHz": 0.755}, "H1": {"Vzz_1e21_V_per_m2": 2.36, "asymmetry": 0.1, "isotope": "2H", "quadrupole_coupling_size_MHz": 0.163, "highest_NQR_line_MHz": 0.127}, "H2": {"Vzz_1e21_V_per_m2": 2.52, "asymmetry": 0.17, "isotope": "2H", "quadrupole_coupling_size_MHz": 0.174, "highest_NQR_line_MHz": 0.138}, "H3": {"Vzz_1e21_V_per_m2": 3.28, "asymmetry": 0.12, "isotope": "2H", "quadrupole_coupling_size_MHz": 0.226, "highest_NQR_line_MHz": 0.177}, "H4": {"Vzz_1e21_V_per_m2": 3.28, "asymmetry": 0.1, "isotope": "2H", "quadrupole_coupling_size_MHz": 0.227, "highest_NQR_line_MHz": 0.176}, "H5": {"Vzz_1e21_V_per_m2": 2.66, "asymmetry": 0.13, "isotope": "2H", "quadrupole_coupling_size_MHz": 0.184, "highest_NQR_line_MHz": 0.144}, "H6": {"Vzz_1e21_V_per_m2": 2.77, "asymmetry": 0.12, "isotope": "2H", "quadrupole_coupling_size_MHz": 0.192, "highest_NQR_line_MHz": 0.15}, "H7": {"Vzz_1e21_V_per_m2": 3.06, "asymmetry": 0.14, "isotope": "2H", "quadrupole_coupling_size_MHz": 0.212, "highest_NQR_line_MHz": 0.166}, "H8": {"Vzz_1e21_V_per_m2": 3.43, "asymmetry": 0.15, "isotope": "2H", "quadrupole_coupling_size_MHz": 0.237, "highest_NQR_line_MHz": 0.187}, "H9": {"Vzz_1e21_V_per_m2": 3.62, "asymmetry": 0.1, "isotope": "2H", "quadrupole_coupling_size_MHz": 0.25, "highest_NQR_line_MHz": 0.194}, "H10": {"Vzz_1e21_V_per_m2": 4.25, "asymmetry": 0.11, "isotope": "2H", "quadrupole_coupling_size_MHz": 0.294, "highest_NQR_line_MHz": 0.228}, "H11": {"Vzz_1e21_V_per_m2": 3.84, "asymmetry": 0.13, "isotope": "2H", "quadrupole_coupling_size_MHz": 0.265, "highest_NQR_line_MHz": 0.207}, "H12": {"Vzz_1e21_V_per_m2": 2.26, "asymmetry": 0.12, "isotope": "2H", "quadrupole_coupling_size_MHz": 0.156, "highest_NQR_line_MHz": 0.122}, "P1": {"Vzz_1e21_V_per_m2": 4.0, "asymmetry": 0.97}, "P2": {"Vzz_1e21_V_per_m2": -3.47, "asymmetry": 0.62}, "O1": {"Vzz_1e21_V_per_m2": 11.3, "asymmetry": 0.88, "isotope": "17O", "quadrupole_coupling_size_MHz": 6.97, "highest_NQR_line_MHz": 1.88}, "O2": {"Vzz_1e21_V_per_m2": 8.54, "asymmetry": 0.37, "isotope": "17O", "quadrupole_coupling_size_MHz": 5.28, "highest_NQR_line_MHz": 1.54}, "O3": {"Vzz_1e21_V_per_m2": 8.52, "asymmetry": 0.19, "isotope": "17O", "quadrupole_coupling_size_MHz": 5.27, "highest_NQR_line_MHz": 1.57}, "O4": {"Vzz_1e21_V_per_m2": 8.6, "asymmetry": 0.38, "isotope": "17O", "quadrupole_coupling_size_MHz": 5.32, "highest_NQR_line_MHz": 1.56}, "O5": {"Vzz_1e21_V_per_m2": 8.54, "asymmetry": 0.21, "isotope": "17O", "quadrupole_coupling_size_MHz": 5.29, "highest_NQR_line_MHz": 1.57}, "O6": {"Vzz_1e21_V_per_m2": 11.1, "asymmetry": 0.88, "isotope": "17O", "quadrupole_coupling_size_MHz": 6.87, "highest_NQR_line_MHz": 1.85}, "O7": {"Vzz_1e21_V_per_m2": 11.3, "asymmetry": 0.95, "isotope": "17O", "quadrupole_coupling_size_MHz": 7.01, "highest_NQR_line_MHz": 1.87}, "O8": {"Vzz_1e21_V_per_m2": -11.4, "asymmetry": 0.95, "isotope": "17O", "quadrupole_coupling_size_MHz": 7.03, "highest_NQR_line_MHz": 1.88}, "O9": {"Vzz_1e21_V_per_m2": -10.8, "asymmetry": 0.87, "isotope": "17O", "quadrupole_coupling_size_MHz": 6.69, "highest_NQR_line_MHz": 1.81}, "O10": {"Vzz_1e21_V_per_m2": -14.2, "asymmetry": 0.79, "isotope": "17O", "quadrupole_coupling_size_MHz": 8.79, "highest_NQR_line_MHz": 2.41}, "O11": {"Vzz_1e21_V_per_m2": -14.6, "asymmetry": 0.71, "isotope": "17O", "quadrupole_coupling_size_MHz": 9.05, "highest_NQR_line_MHz": 2.51}, "O12": {"Vzz_1e21_V_per_m2": 11.2, "asymmetry": 0.78, "isotope": "17O", "quadrupole_coupling_size_MHz": 6.95, "highest_NQR_line_MHz": 1.91}}}, "structure": {"cell": {"a": 7.491, "b": 7.688, "c": 9.025, "alpha": 67.37, "beta": 85.49, "gamma": 73.72}, "sites": [["Mg", "2i", 0.1446, 0.2314, 0.2952], ["H", "2i", 0.0058, 0.3273, 0.7962], ["H", "2i", 0.1783, 0.7369, 0.8727], ["H", "2i", 0.172, 0.6287, 0.5089], ["H", "2i", 0.2128, 0.8705, 0.0955], ["H", "2i", 0.3227, -0.0072, 0.8537], ["H", "2i", 0.3017, 0.0424, 0.0686], ["H", "2i", 0.3228, 0.4434, 0.3853], ["H", "2i", 0.3369, 0.8287, 0.4341], ["H", "2i", 0.3612, 0.5018, 0.5997], ["H", "2i", 0.4059, 0.4265, 0.2265], ["H", "2i", 0.4734, 0.9604, 0.3763], ["H", "2i", 0.5126, 0.2561, 0.8683], ["P", "2i", 0.0893, 0.0988, 0.6884], ["P", "2i", 0.2397, 0.4345, 0.9152], ["O", "2i", 0.026, 0.7931, 0.2019], ["O", "2i", 0.0368, 0.9083, 0.7403], ["O", "2i", 0.0562, 0.2297, 0.5145], ["O", "2i", 0.0652, 0.5016, 0.8109], ["O", "2i", 0.2537, 0.2616, 0.0716], ["O", "2i", 0.2634, 0.6126, 0.9491], ["O", "2i", 0.3009, 0.0554, 0.7342], ["O", "2i", 0.3061, 0.5857, 0.4928], ["O", "2i", 0.3213, 0.9189, 0.0497], ["O", "2i", 0.3362, 0.3666, 0.317], ["O", "2i", 0.3434, 0.9644, 0.3965], ["O", "2i", 0.4107, 0.3799, 0.8115]], "relaxed_in": "r²SCAN+rVV10", "starting_structure": "a measured one from the Crystallography Open Database"}, "ground_state": {"method": "r²SCAN+rVV10", "program": "dft", "energy_above_hull_meV_per_atom": 0, "magnetic_order": "none"}, "notes_on_the_results": {"notes": ["Where the asymmetry is near 1, Vzz's sign and axis say little.", "The remaining notes are on the crystal's structure and ground state.", "Its volume ends 5% smaller than in the measured structure from which it began. The calculation leaves out thermal and zero-point expansion."]}, "run_times": {"this_property": ["r²SCAN+rVV10 single point with electric field gradients (54 atoms, 100 k-points): 20 s on 16 vCPUs (AMD EPYC)."]}}